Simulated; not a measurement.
{"material": "ZrSi₂ on BeTe(001)", "family": "semiconductors under one contact", "design": {"semiconductor": "BeTe", "face": "(001)", "contact": "ZrSi2"}, "name": "ZrSi₂ on BeTe(001)", "semiconductor": "BeTe", "semiconductor_face": "(001)", "contact": "ZrSi2", "contact_structure": "C49", "contact_space_group": "Cmcm", "spin": "none, so any magnetic order is left out", "terminating_element": null, "segregated_element": null, "method": "Periodic cells of alternating semiconductor and contact, each with two interfaces and its own orientation of the contact, which takes the strain. The learned potential PET-MAD chose each cell's endings and arrangement. Our DFT code then relaxed all but the semiconductor's middle in r²SCAN (PAW, 480 eV). A barrier joins r²SCAN's Fermi level to the bulk's HSE06 band edges through the electrostatic potential in that middle, with spin–orbit coupling in the valence edge. It and the interface energy are means of the cell's two interfaces. The interface energy is against the bulk semiconductor and the strained contact, whose strain energy is the learned potential's, at the chemical potentials given, which are in the middle of any range that is left free, and against the pure element for any added atoms. That with no reservoir has each cell at the potentials that favour it least, of those that the two crystals allow. A relaxation has settled once its forces are under 0.12 eV/Å and the next step promises under 0.03 eV, or once they are under 0.35 eV/Å and two steps have gained under 0.03 eV.", "check_against_measurements": {"summary": "The calculated electron barriers were compared with 84 published values, for cleanly laid metals and a few silicides on 16 semiconductors, and their difference between two semiconductors under one contact was 0.42 eV off (root mean square), or 0.38 eV without two partly finished cases. Diamond, SiC, GaN and ZnO were then set aside, as their barriers had been 0.6 to 1.2 eV off in separate checks of changing the contact, and on the other eleven it was 0.30 eV off, against 0.58 eV for predicting none, with barriers that were 0.16 eV too low on average, and nearly 0.4 eV on ZnS, ZnTe and CdTe. The difference between two contacts on one III–V crystal was worse than predicting none, and so was that between two nitrides or other such compounds on Si or Ge. On Ge, counting a later comparison, six of the seven contacts that were calculated under 0.35 eV measure 0.49 to 0.60. The ordered alloys, InAs, GaSb, AlSb, AlP, BP, BAs, BeTe, CdSe, the polar faces of CdS, compound contacts on any of these but Si and Ge, hole barriers, interface energies and the effect of changing the face are unchecked.", "properties": {"electron barrier": {"bar": "missed, with an error in a change of 0.42 eV, against a bar of 0.40 and 1.50 for predicting no change, once two partly finished cases are counted", "least_change_taken_as_resolved": "0.45 eV"}}, "failed": {"a barrier's change between two contacts on one III–V crystal": "an error in a change of 0.22 eV, against a bar of 0.40 and 0.17 for predicting no change", "a barrier's change between two nitrides or other such compounds on Si or Ge": "an error in a change of 0.36 eV, against a bar of 0.40 and 0.26 for predicting no change"}}, "notes": ["with one cell, the barrier is that of the arrangement found, and another search could give a different one", "every interface is clean and at 0 K; the search lets the outer 3 to 4 Å of each crystal mix, which for a reactive metal can take up most or all of the contact, as that may be only 11 Å thick", "the search is short and can miss the lowest arrangement, and the barriers have no image lowering or band bending", "the k-mesh is shifted to leave out the zone's centre, so states at a band's very edge aren't sampled; a negative barrier means that the Fermi level lies in the band, and its size is rough", "VASP supplied the band edges' small steps from the k-mesh to the true extrema, and the spin–orbit shift"], "caution": "Some of these results are doubtful; see the notes after them.", "electron_barrier_eV": 1.43, "hole_barrier_eV": 0.98, "hse06_band_gap_eV": 2.41, "interface_energy_J_per_m2": 0.25, "interface_energy_with_no_reservoir_J_per_m2": 1.22, "values_are": "means over the cells", "cells_without_a_result": 0, "barrier_standard_error_eV": 0.14, "barrier_standard_error_is": "from the 0.14 eV by which such a contact's cells usually scatter", "chemical_potentials_against_the_elements_eV": {"Be": -0.47, "Te": -0.47, "Zr": -0.99, "Si": -0.5}, "cells": [{"contact_face": "(010)", "contact_strains_percent": [-2.4, -2.9], "area_angstrom2": 64.1, "formula": "Be31Si30Te37Zr20", "electron_barrier_eV": 1.43, "hole_barrier_eV": 0.98, "interface_energy_J_per_m2": 0.25, "rough_electron_barriers_at_the_semiconductors_upper_and_lower_faces_from_the_field_in_its_middle_eV": [1.37, 1.5], "k_mesh": [4, 4, 1], "largest_force_eV_per_angstrom": 0.089, "relaxation_settled": true, "thickest_mixed_layer_angstrom": 0.8, "contact_atoms": 50, "contact_atoms_over_3.6_angstrom_from_the_semiconductors": 35, "structure_from_the_learned_potential": {"lattice_angstrom": [[8.005, 0.0, 0.0], [0.0, 8.005, 0.0], [3.786, 3.273, 38.605]], "species": ["Si", "Si", "Si", "Si", "Si", "Si", "Si", "Si", "Si", "Si", "Zr", "Zr", "Zr", "Zr", "Zr", "Te", "Te", "Te", "Te", "Te", "Be", "Be", "Be", "Te", "Te", "Te", "Te", "Be", "Be", "Be", "Be", "Te", "Te", "Te", "Te", "Be", "Be", "Be", "Be", "Te", "Te", "Te", "Te", "Be", "Be", "Be", "Be", "Te", "Te", "Te", "Te", "Be", "Be", "Be", "Be", "Te", "Te", "Te", "Te", "Be", "Be", "Be", "Be", "Te", "Te", "Te", "Te", "Be", "Be", "Be", "Be", "Te", "Te", "Te", "Te", "Be", "Be", "Be", "Te", "Te", "Te", "Te", "Zr", "Zr", "Zr", "Zr", "Zr", "Be", "Si", "Si", "Si", "Si", "Si", "Si", "Si", "Si", "Si", "Si", "Zr", "Zr", "Zr", "Zr", "Zr", "Si", "Si", "Si", "Si", "Si", "Si", "Si", "Si", "Si", "Si", "Zr", "Zr", "Zr", "Zr", "Zr"], "cartesian_positions_angstrom": [[2.288, 1.42, -15.528], [3.092, 3.819, -15.526], [5.492, 3.003, -15.52], [6.288, 5.413, -15.521], [0.69, 4.621, -15.519], [7.89, 2.214, -15.514], [1.491, 7.029, -15.512], [4.689, 0.614, -15.512], [7.087, 7.825, -15.509], [3.89, 6.22, -15.501], [1.509, 3.008, -13.417], [7.879, 6.23, -13.41], [4.7, 4.566, -13.412], [3.089, 7.869, -13.403], [6.274, 1.408, -13.382], [2.294, 5.468, -12.003], [7.127, 3.813, -12.01], [5.471, 6.931, -11.911], [0.665, 0.671, -11.881], [3.881, 2.212, -11.775], [2.111, 1.752, -10.055], [2.099, 5.785, -9.663], [5.855, 6.295, -9.501], [5.884, 4.11, -8.621], [1.905, 3.755, -8.533], [2.137, 7.866, -8.505], [6.093, 0.324, -8.47], [7.844, 4.007, -7.124], [4.008, 3.998, -7.086], [-0.002, 7.997, -7.052], [4.159, 7.994, -7.033], [3.996, 5.986, -5.657], [4.003, 2.006, -5.658], [0.01, 5.987, -5.684], [0.0, 2.015, -5.668], [6.004, 2.001, -4.245], [6.004, 6.004, -4.245], [2.001, 2.001, -4.245], [2.001, 6.004, -4.245], [6.004, 4.002, -2.83], [6.004, 8.005, -2.83], [2.001, 4.002, -2.83], [2.001, 8.005, -2.83], [0.0, 0.0, -1.415], [0.0, 4.002, -1.415], [4.002, 0.0, -1.415], [4.002, 4.002, -1.415], [0.0, 2.001, 0.0], [0.0, 6.004, 0.0], [4.002, 2.001, 0.0], [4.002, 6.004, 0.0], [2.001, 6.004, 1.415], [2.001, 2.001, 1.415], [6.004, 6.004, 1.415], [6.004, 2.001, 1.415], [2.001, 8.005, 2.83], [2.001, 4.002, 2.83], [6.004, 8.005, 2.83], [6.004, 4.002, 2.83], [4.002, 4.002, 4.245], [4.002, 0.0, 4.245], [8.005, 4.002, 4.245], [8.005, 0.0, 4.245], [4.014, 6.003, 5.669], [4.031, 2.0, 5.676], [-0.026, 5.995, 5.655], [-0.01, 2.006, 5.659], [2.007, 2.136, 7.028], [1.998, 5.983, 7.02], [5.984, 5.84, 7.116], [6.02, 2.068, 7.129], [1.722, 4.074, 8.449], [6.198, 7.922, 8.472], [2.071, 0.08, 8.473], [5.957, 3.946, 8.715], [3.748, 3.769, 9.477], [4.151, 7.946, 9.579], [0.165, 7.952, 10.008], [1.085, 6.259, 11.706], [7.657, 1.613, 11.754], [3.06, 3.112, 11.8], [4.456, 7.8, 11.906], [2.03, 0.681, 13.343], [0.479, 3.911, 13.368], [3.645, 5.463, 13.392], [6.876, 7.102, 13.396], [5.328, 2.276, 13.4], [6.075, 4.691, 14.122], [3.674, 1.462, 15.455], [1.294, 2.294, 15.457], [2.843, 7.086, 15.461], [2.067, 4.686, 15.474], [0.464, 7.91, 15.475], [6.075, 0.683, 15.49], [7.718, 5.524, 15.502], [5.232, 6.328, 15.505], [6.924, 3.047, 15.505], [4.433, 3.848, 15.506], [7.681, 1.485, 17.674], [2.871, 3.078, 17.666], [1.274, 6.292, 17.67], [6.075, 4.688, 17.652], [4.466, 7.89, 17.67], [0.472, 3.89, 18.513], [3.672, 5.483, 18.514], [2.071, 0.685, 18.521], [6.874, 7.091, 18.513], [5.273, 2.286, 18.514], [6.872, 3.094, 20.056], [2.07, 4.689, 20.061], [0.469, 7.892, 20.066], [5.274, 6.29, 20.055], [3.671, 1.491, 20.065], [7.675, 5.49, 20.902], [2.875, 7.09, 20.906], [1.268, 2.288, 20.911], [6.073, 0.691, 20.907], [4.471, 3.891, 20.906]]}, "structure_relaxed_in_r2scan": {"lattice_angstrom": [[8.005, 0.0, 0.0], [0.0, 8.005, 0.0], [3.786, 3.271, 38.643]], "species": ["Si", "Si", "Si", "Si", "Si", "Si", "Si", "Si", "Si", "Si", "Zr", "Zr", "Zr", "Zr", "Zr", "Te", "Te", "Te", "Te", "Te", "Be", "Be", "Be", "Te", "Te", "Te", "Te", "Be", "Be", "Be", "Be", "Te", "Te", "Te", "Te", "Be", "Be", "Be", "Be", "Te", "Te", "Te", "Te", "Be", "Be", "Be", "Be", "Te", "Te", "Te", "Te", "Be", "Be", "Be", "Be", "Te", "Te", "Te", "Te", "Be", "Be", "Be", "Be", "Te", "Te", "Te", "Te", "Be", "Be", "Be", "Be", "Te", "Te", "Te", "Te", "Be", "Be", "Be", "Te", "Te", "Te", "Te", "Zr", "Zr", "Zr", "Zr", "Zr", "Be", "Si", "Si", "Si", "Si", "Si", "Si", "Si", "Si", "Si", "Si", "Zr", "Zr", "Zr", "Zr", "Zr", "Si", "Si", "Si", "Si", "Si", "Si", "Si", "Si", "Si", "Si", "Zr", "Zr", "Zr", "Zr", "Zr"], "cartesian_positions_angstrom": [[2.286, 1.415, -15.523], [3.09, 3.818, -15.528], [5.486, 3.008, -15.517], [6.289, 5.412, -15.525], [0.688, 4.616, -15.524], [7.888, 2.21, -15.526], [1.486, 7.027, -15.523], [4.692, 0.612, -15.52], [7.09, 7.822, -15.51], [3.888, 6.226, -15.508], [1.492, 3.014, -13.418], [7.884, 6.229, -13.413], [4.696, 4.577, -13.413], [3.088, 7.855, -13.411], [6.278, 1.409, -13.393], [2.287, 5.463, -11.991], [7.117, 3.808, -11.998], [5.489, 6.937, -11.905], [0.668, 0.67, -11.888], [3.87, 2.211, -11.792], [2.112, 1.761, -10.083], [2.09, 5.798, -9.666], [5.858, 6.273, -9.529], [5.889, 4.093, -8.605], [1.909, 3.767, -8.526], [2.128, 7.887, -8.505], [6.093, 0.298, -8.462], [7.85, 4.008, -7.122], [4.005, 4.003, -7.088], [0.002, 7.995, -7.051], [4.148, 7.994, -7.038], [3.995, 5.99, -5.653], [4.003, 2.006, -5.657], [0.01, 5.987, -5.675], [-0.001, 2.012, -5.663], [6.004, 2.001, -4.245], [6.004, 6.004, -4.245], [2.001, 2.001, -4.245], [2.001, 6.004, -4.245], [6.004, 4.002, -2.83], [6.004, 8.005, -2.83], [2.001, 4.002, -2.83], [2.001, 8.005, -2.83], [0.0, 0.0, -1.415], [0.0, 4.002, -1.415], [4.002, 0.0, -1.415], [4.002, 4.002, -1.415], [0.0, 2.001, 0.0], [0.0, 6.004, 0.0], [4.002, 2.001, 0.0], [4.002, 6.004, 0.0], [2.001, 6.004, 1.415], [2.001, 2.001, 1.415], [6.004, 6.004, 1.415], [6.004, 2.001, 1.415], [2.001, 8.005, 2.83], [2.001, 4.002, 2.83], [6.004, 8.005, 2.83], [6.004, 4.002, 2.83], [4.002, 4.002, 4.245], [4.002, 0.0, 4.245], [8.005, 4.002, 4.245], [8.005, 0.0, 4.245], [4.012, 6.007, 5.663], [4.027, 2.002, 5.668], [-0.022, 5.997, 5.652], [-0.012, 2.01, 5.657], [2.007, 2.126, 7.026], [2.0, 5.986, 7.023], [5.986, 5.854, 7.107], [6.014, 2.074, 7.12], [1.736, 4.074, 8.44], [6.19, 7.938, 8.458], [2.057, 0.08, 8.47], [5.965, 3.961, 8.691], [3.764, 3.785, 9.493], [4.145, 7.952, 9.582], [0.154, 7.957, 10.019], [1.054, 6.261, 11.712], [7.655, 1.637, 11.743], [3.079, 3.117, 11.789], [4.462, 7.755, 11.893], [2.04, 0.678, 13.339], [0.482, 3.906, 13.373], [3.657, 5.451, 13.399], [6.867, 7.085, 13.39], [5.326, 2.277, 13.391], [6.073, 4.687, 14.112], [3.671, 1.457, 15.452], [1.299, 2.289, 15.448], [2.841, 7.074, 15.449], [2.07, 4.681, 15.466], [0.467, 7.91, 15.466], [6.072, 0.68, 15.469], [7.724, 5.514, 15.512], [5.241, 6.331, 15.516], [6.915, 3.041, 15.514], [4.432, 3.845, 15.514], [7.678, 1.482, 17.685], [2.872, 3.075, 17.686], [1.267, 6.292, 17.688], [6.075, 4.685, 17.675], [4.467, 7.886, 17.683], [0.475, 3.884, 18.546], [3.668, 5.484, 18.544], [2.069, 0.683, 18.538], [6.872, 7.089, 18.549], [5.274, 2.281, 18.546], [6.878, 3.083, 20.073], [2.072, 4.684, 20.075], [0.47, 7.89, 20.075], [5.267, 6.288, 20.071], [3.669, 1.481, 20.071], [7.674, 5.491, 20.93], [2.868, 7.085, 20.93], [1.273, 2.283, 20.931], [6.072, 0.686, 20.929], [4.472, 3.88, 20.935]]}}], "notes_on_the_results": {"notes": ["in cell 1 the two interfaces together are rich in the semiconductor's anions, as the search could choose among a face's endings and add atoms; a real contact with fewer to draw on could have another barrier", "the search could add or remove atoms at the chemical potentials given, as if from a reservoir, and the interface energy includes what that gained; had the two crystals been their only source, with pure elements left over, the same cells would give 1.22 J/m², or less if those elements reacted in turn"]}, "run_times": ["structure search with the learned potential PET-MAD (118 atoms): 660 s on 16 vCPUs (AMD EPYC).", "r²SCAN relaxation in our DFT code (118 atoms): 66 s on 16 vCPUs (AMD EPYC).", "r²SCAN single point in our DFT code (118 atoms): 385 s on 16 vCPUs (AMD EPYC)."]}